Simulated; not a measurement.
{"formula": "NaCa2VF8", "space_group": "Cmmm", "property": "relaxed structure and formation energy", "method": {"name": "r²SCAN+U (U = 1 eV on V)", "program": "dft", "known_error": "On oxides and halides with a U in our tests, it missed measured formation enthalpies by 0.03 eV per atom and volumes by 1% on average. Its competing phases and elements may have used any of our builds. Put on one zero, their energies agreed within 0.13 meV per atom in nine of ten, but about one magnetic run in fifty ended in another state."}, "notes": ["A learned potential took the relaxation's first steps, and DFT finished it. No distortion of lower symmetry was looked for, except any that an order of spins or orbitals brings, so the crystal may be unstable against one.", "The hull is built from a list of measured and predicted phases of these elements, in the same method. Most of those were relaxed by a learned potential and then loosely by DFT, which in a few left the potential's cell as it was.", "The energies of the metals with a U, and of O₂, F₂ and Cl₂, each have a shift that is fitted to measured formation enthalpies.", "In our tests on fluorides of Cr and Co, the method favoured the metal's higher valence by about 0.2 eV per metal atom, which bears on the energy above the hull.", "A label such as F1 counts that element's sites, in the structure's order.", "The formation energy is relative to bcc Na, fcc Ca, V's fitted energy and F₂'s fitted energy.", "Our list of phases has no other structure of this formula, so none was compared.", "In our tests on five chlorides and bromides, the gap in r²SCAN with a U was up to 1.5 eV too narrow. We have tested no fluoride, whose gap may be several eV too narrow.", "r²SCAN+U can choose the wrong magnetic order, or give one to a crystal that really has none."], "caution": "Some of these results are doubtful; see the notes after them.", "structure": {"cell": {"a": 7.02, "b": 7.121, "c": 6.932}, "sites": [["Na", "2a", 0, 0, 0], ["Ca", "4l", 0, 0.5, 0.2503], ["V", "2d", 0, 0, 0.5], ["F", "4g", 0.3069, 0, 0], ["F", "4h", 0.2864, 0, 0.5], ["F", "8n", 0, 0.1841, 0.2964]], "relaxed_in": "r²SCAN+U (U = 1 eV on V)", "before_relaxation": {"source": "a calculated one from the Alexandria database", "space_group": "Cmmm", "cell": {"a": 7.108, "b": 7.222, "c": 7.043}, "sites": [["Na", "2a", 0, 0, 0], ["Ca", "4l", 0, 0.5, 0.2486], ["V", "2d", 0, 0, 0.5], ["F", "4g", 0.3082, 0, 0], ["F", "4h", 0.284, 0, 0.5], ["F", "8n", 0, 0.1865, 0.2946]]}}, "values": {"formation_energy_eV_per_atom": -3.666, "energy_above_hull_meV_per_atom": 51, "band_gap_eV": 1.86, "gap_is_direct": true, "least_direct_gap_eV": 1.86, "density_g_per_cm3": 2.93, "volume_Å3_per_atom": 14.44, "magnetic_order": "ferromagnetic", "kind_of_order_is_decided_in_this_method": false, "net_moment_μB_per_formula_unit": 2.0, "dimensions_of_bonding": 3, "is_polar": false, "nearest_neighbours_Å": {"V–F": 1.93, "Na–F": 2.15, "Ca–F": 2.2}, "neighbours": {"Na": "6 F (2 at 2.15 and 4 at 2.44 Å, the nearest two 180° apart)", "Ca": "6 F (2 at 2.20, 2 at 2.27 and 2 at 2.29 Å) [CaF₆ octahedron, angles 76 to 101°]", "V": "6 F (4 at 1.93 and 2 at 2.01 Å) [VF₆ octahedron, angles 86 to 94°]", "F1": "1 Na at 2.15 Å and 2 Ca at 2.20 Å", "F2": "1 V at 2.01 Å and 2 Ca at 2.29 Å", "F3": "1 V at 1.93 Å, 1 Ca at 2.27 Å and 1 Na at 2.44 Å"}, "shortest_distances_of_other_pairs_Å": {"Ca–Ca": 3.46, "Na–V": 3.47, "Ca–V": 3.91, "Na–Ca": 3.92}, "lowest_mixture_of_other_formulas": [{"formula": "CaF2", "space_group": "Fm-3m", "share_of_atoms": 0.5, "formation_energy_eV_per_atom": -4.259, "structure_is_from": "the Materials Project"}, {"formula": "NaVF4", "space_group": "P2_1/c", "share_of_atoms": 0.5, "formation_energy_eV_per_atom": -3.175}], "energy_above_that_mixture_meV_per_atom": 51}, "notes_on_the_results": {"notes": ["The lowest orders that were compared lie within 1 meV per magnetic atom of each other, so in this method the crystal would order only below about 10 K, if at all, unless other pairs of spins couple more strongly.", "Through its 6 F, Na shares edges with 2 V, and corners with 8 Ca. Through its 6 F, Ca shares edges with 2 Ca, and corners with 4 Na and 4 V. Through its 6 F, V shares edges with 2 Na, and corners with 8 Ca.", "The magnetic order is undecided, since the lowest states are too close to rank with confidence.", "Occupations of the d shells' natural orbitals, out of 1 for each spin, with U = 1 eV on V: V, majority 0.99 × 2, 0.22, 0.17, 0.11 and minority 0.19, 0.16, 0.09, 0.07 × 2.", "The electrons with a U may settle in several states, and this is the lowest that a search found in this cell.", "The band gap is direct, at Γ. Both edges of the gap belong to the majority spin. The valence bands are as high at the zone-boundary point k = (0, 0, 0.5), to within 0.01 eV. Here k is in the reciprocal axes of the conventional cell."]}, "run_times": {"relaxation_and_ground_state": ["The learned potential PET-OMat, first guess at the structure, which DFT may not use (12 atoms): 8 s on 4 vCPUs (Intel Xeon).", "r²SCAN+U single point, 11 runs: from 4 s (12 atoms, 72 k-points, light settings) to 2.9 min (12 atoms, 72 k-points, spin-polarised) on 4 vCPUs (Intel Xeon), summing to 5.2 min.", "r²SCAN+U single point, 4 runs (spin-polarised): from 6 s (24 atoms, 32 k-points, light settings) to 15 s (24 atoms, 128 k-points) on 16 vCPUs (Intel Xeon), summing to 36 s.", "r²SCAN+U search for the lowest filling of the orbitals, 2 runs (12 atoms, 3×3×3 k-mesh, spin-polarised, light settings): 7 s to 4.0 min each on 4 vCPUs (Intel Xeon).", "r²SCAN+U relaxation (12 atoms, 72 k-points, spin-polarised, 5 steps): 10 s on 16 vCPUs (Intel Xeon).", "r²SCAN+U single point with band energies, 2 runs (12 atoms, 256 k-points, spin-polarised): 12 s (bands at 79 k-points) and 14 s (bands at 15 k-points) on 16 vCPUs (Intel Xeon).", "Together these used 57 vCPU-minutes."]}}